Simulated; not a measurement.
{"formula": "NiRh2Pt", "space_group": "P4mm", "property": "magnetic ground state among collinear orders", "method": {"name": "r²SCAN", "program": "dft", "known_error": "On metals of V to Ni other than oxides and halides in our tests, it told rightly whether a magnet has a net moment or is an antiferromagnet in 82 of 96, made strong magnets' net moments 14% too large on average, and gave moments to 13 of 22 that have no magnetic order. Its competing phases and elements may have used any of our builds. Put on one zero, their energies agreed within 0.13 meV per atom in nine of ten, but about one magnetic run in fifty ended in another state."}, "notes": ["The moments are spins alone, and a site's is that within a sphere whose radius is about 0.4 of its atom's shortest bond.", "A label such as Rh1 counts that element's sites, in the structure's order.", "The values with spin–orbit coupling rest on a further run, with no atom moved and the spins started along c. All the others leave it out.", "Plain r²SCAN's moments in the antiferromagnetic metals that we tested were about right where the measured ones are large, but 1 to 2 μB too high where those are about 2 μB or less. Plain r²SCAN also gives moments, small or large, to many metals that have no magnetic order."], "caution": "Some of these results are doubtful; see the notes after them.", "values": {"magnetic_order": "antiferromagnetic", "kind_of_order_is_decided_in_this_method": true, "net_moment_μB_per_formula_unit": 0.0, "site_moments_μB": {"Ni": [0.85, -0.85], "Rh1": [0.3, -0.3], "Rh2": [0.33, -0.33], "Pt": [0.24, -0.24]}, "with_spin_orbit": {"sizes_of_spin_moments_μB": {"Ni": 0.82, "Rh": 0.3, "Pt": 0.23}}, "without_it_on_the_same_k_points": {"sizes_of_spin_moments_μB": {"Ni": 0.85, "Rh": 0.33, "Pt": 0.25}}, "list_of_orders": [{"order": "the ground state's order (spins opposed in all of the Rh1–Rh2 pairs at 2.67 Å, none of the Ni–Ni pairs at 2.70 Å, none of the Rh1–Rh1 pairs at 2.70 Å and none of the Ni–Rh1 pairs at 3.79 Å)", "energy_meV_per_magnetic_atom": -11.7}, {"order": "spins opposed in all of the Ni–Ni pairs at 2.70 Å, all of the Rh1–Rh1 pairs at 2.70 Å and all of the Ni–Rh1 pairs at 3.79 Å (0.4 μB on only half of the Rh)", "energy_meV_per_magnetic_atom": -1.6}, {"order": "parallel spins", "energy_meV_per_magnetic_atom": 0}]}, "structure": {"cell": {"a": 2.699, "c": 7.369}, "sites": [["Ni", "1a", 0, 0, 0], ["Rh", "1a", 0, 0, 0.4852], ["Rh", "1b", 0.5, 0.5, 0.2326], ["Pt", "1b", 0.5, 0.5, 0.7561]], "relaxed_in": "r²SCAN", "starting_structure": "a calculated one from the Alexandria database"}, "ground_state": {"method": "r²SCAN", "program": "dft", "energy_above_hull_meV_per_atom": 45}, "notes_on_the_results": {"notes": ["By their coarse meshes of k-points, the list's energies can be several meV off.", "Spins are parallel out to 6.04 Å, and opposed in all of the Ni–Ni pairs at 7.37 Å and in none at 7.63 Å. The spins form alternating (001) layers, 7.4 Å apart.", "This is the lowest state found from 14 collinear starts. The list's distances and energies, per Ni, are from rougher runs with fewer k-points, on the structure relaxed from parallel spins. With the two compared states relaxed and with the full k-points, this state lies 10.1 meV per Ni below parallel spins. The list leaves out further states, from +15.1 up."]}}